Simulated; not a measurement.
{"formula": "C10H10Br2N6O2Zn", "space_group": "P2_1/m", "property": "relaxed structure and formation energy", "method": {"name": "r²SCAN+rVV10", "program": "dft", "known_error": "On molecular and organic crystals with hydrogen in our tests, none with a Hubbard U, it put 14 formation energies 0.1 eV per atom below their measured enthalpies, and made volumes 5% too small, on average. Its competing phases and elements may have used any of our builds. Put on one zero, their energies agreed within 0.13 meV per atom in nine of ten, but about one magnetic run in fifty ended in another state."}, "notes": ["The hull is built from a list of measured and predicted phases of these elements, in the same method. Most of those were relaxed by a learned potential and then loosely by DFT, which in a few left the potential's cell as it was.", "The formation energy leaves out zero-point energy, which matters with so much hydrogen, and in our tests those of compounds rich in N–H bonds lay 0.06 to 0.19 eV per atom below their measured enthalpies.", "The cohesive energy is relative to free atoms, and not to free molecules.", "An organic compound can lie far above the hull and still keep, since its bonds change only over high barriers.", "The groups are judged by their atoms' distances, and leave out bonds to metals.", "A label such as C1 counts that element's sites, in the structure's order.", "The formation energy is relative to hcp Zn, graphite, O₂ molecules, N₂ molecules, H₂ molecules and solid Br₂.", "Our list of phases has no other structure of this formula, so none was compared.", "In a crystal of molecules, the gap in r²SCAN+rVV10 was typically 35 to 45% narrower than by G₀W₀ in our tests."], "structure": {"cell": {"a": 5.384, "b": 18.95, "c": 7.028, "beta": 105.6}, "sites": [["Zn", "2e", 0.1703, 0.25, 0.1773], ["C", "4f", 0.2123, 0.6007, 0.7274], ["C", "4f", 0.3964, 0.6484, 0.7005], ["C", "4f", 0.3767, 0.1342, 0.9754], ["C", "4f", 0.4392, 0.586, 0.048], ["C", "4f", 0.4705, 0.5525, 0.2457], ["O", "4f", 0.3221, 0.0589, 0.6255], ["N", "4f", 0.2328, 0.5697, 0.9009], ["N", "4f", 0.2693, 0.5166, 0.2707], ["N", "4f", 0.4009, 0.1654, 0.1498], ["H", "4f", 0.0461, 0.5885, 0.6055], ["H", "4f", 0.1048, 0.5119, 0.1608], ["H", "4f", 0.2141, 0.1489, 0.8534], ["H", "4f", 0.2846, 0.0095, 0.4015], ["H", "4f", 0.3803, 0.6738, 0.5593], ["Br", "2e", 0.1623, 0.25, 0.5074], ["Br", "2e", 0.8201, 0.25, 0.8969]], "relaxed_in": "r²SCAN+rVV10", "before_relaxation": {"source": "a measured one from the Crystallography Open Database", "space_group": "P2_1/m", "cell": {"a": 5.604, "b": 19.515, "c": 7.066, "beta": 106.83}, "sites": [["Zn", "2e", 0.2088, 0.25, 0.1723], ["C", "4f", 0.1931, 0.6034, 0.7302], ["C", "4f", 0.3658, 0.6512, 0.7068], ["C", "4f", 0.4069, 0.1363, 0.9716], ["C", "4f", 0.423, 0.5883, 0.0503], ["C", "4f", 0.4616, 0.5526, 0.2446], ["O", "4f", 0.3379, 0.0585, 0.6276], ["N", "4f", 0.2205, 0.5714, 0.9018], ["N", "4f", 0.2721, 0.5171, 0.2679], ["N", "4f", 0.4368, 0.1684, 0.1443], ["H", "4f", 0.055, 0.5936, 0.6237], ["H", "4f", 0.1355, 0.5147, 0.1732], ["H", "4f", 0.2694, 0.1466, 0.865], ["H", "4f", 0.285, 0.0037, 0.3778], ["H", "4f", 0.3429, 0.6717, 0.5839], ["Br", "2e", 0.2068, 0.25, 0.5013], ["Br", "2e", 0.8609, 0.25, 0.8954]]}}, "values": {"formation_energy_eV_per_atom": -0.268, "energy_above_hull_meV_per_atom": 192, "cohesive_energy_eV_per_atom": 4.77, "band_gap_eV": 2.38, "gap_is_direct": false, "least_direct_gap_eV": 2.42, "density_g_per_cm3": 2.27, "volume_Å3_per_atom": 11.14, "magnetic_order": "none", "covalent_groups_of_non_metals_per_formula_unit": {"C5H5N3O": 2}, "dimensions_of_bonding": 0, "is_polar": false, "nearest_neighbours_Å": {"N–H": 1.01, "C–H": 1.08, "C–O": 1.24, "C–N": 1.33, "Zn–N": 2.07, "Zn–Br": 2.33}, "neighbours": {"Zn": "2 N at 2.07 Å (102° apart) and 2 Br at 2.33 Å [ZnN₂Br₂ tetrahedron, angles 102 to 128°]", "C1, C2 and C3": "1 H at 1.08 Å, 1 N at 1.33 to 1.34 Å and 1 C at 1.39 Å (N–C–C 120 to 122°)", "C4": "1 N at 1.33 Å and 2 C at 1.39 and 1.50 Å", "C5": "1 O at 1.24 Å, 1 N at 1.33 Å (O–C–N 124°) and 1 C at 1.50 Å", "O": "1 C at 1.24 Å", "N1": "2 C at 1.33 Å (117° apart)", "N2": "2 H at 1.01 and 1.03 Å (119° apart) and 1 C at 1.33 Å", "N3": "2 C at 1.34 Å (118° apart) and 1 Zn at 2.07 Å", "H1, H3 and H5": "1 C at 1.08 Å", "H2": "1 N at 1.01 Å, facing 1 N at 2.34 Å (N–H···N 133°)", "H4": "1 N at 1.03 Å, facing 1 O at 1.80 Å (N–H···O 177°)", "Br1 and Br2": "1 Zn at 2.33 Å"}, "lowest_mixture_of_other_formulas": [{"formula": "C", "share_of_atoms": 0.295}, {"formula": "Zn(NH3)2Br2", "space_group": "Pnma", "share_of_atoms": 0.254, "formation_energy_eV_per_atom": -0.655, "structure_is_by_analogy": true}, {"formula": "NH4CH2O2N", "space_group": "Ibam", "share_of_atoms": 0.203, "formation_energy_eV_per_atom": -0.731, "structure_is_from": "the Materials Project"}, {"formula": "NH4Br", "space_group": "P-43m", "share_of_atoms": 0.111, "formation_energy_eV_per_atom": -0.6, "structure_is_from": "the Materials Project"}, {"formula": "N2", "space_group": "P4_2/mnm", "share_of_atoms": 0.092, "formation_energy_eV_per_atom": -0.047, "structure_is_from": "the Materials Project"}, {"formula": "ZnCO3", "space_group": "R-3c", "share_of_atoms": 0.046, "formation_energy_eV_per_atom": -1.623, "structure_is_from": "the Materials Project"}], "energy_above_that_mixture_meV_per_atom": 192}, "measured": ["Measured at 298 K: a = 5.604 Å, b = 19.515 Å, c = 7.066 Å and β = 106.83° (Acta Crystallographica E, 2012; COD 2234134). The relaxed volume is 6.6% smaller. In the measured cell, the relaxed fractional coordinates put the farthest atom 0.31 Å from its measured place."], "notes_on_the_results": {"notes": ["DFT reaches this structure both by itself and after a learned potential has taken the relaxation's first steps. No distortion of lower symmetry was looked for, except any that an order of spins or orbitals brings, so the crystal may be unstable against one.", "Its volume ends 7% smaller than in the measured structure from which it began. The calculation leaves out thermal and zero-point expansion.", "The strongest bonds, judged by their lengths, form separate ZnC₁₀O₂N₆H₁₀Br₂ groups, and the shortest contact between those is O–H at 1.80 Å. Between atoms other than H it is O–N at 2.82 Å.", "No moments survive from a start with parallel spins.", "The band gap is indirect, from the zone-boundary point k = (0.5, 0, −0.5) to a point near k = (0.26, 0, 0). The least direct gap lies at the zone-boundary point k = (0.5, 0, 0). Here k is in the reciprocal axes of the conventional cell."]}, "run_times": {"relaxation_and_ground_state": ["The learned potential PET-MAD, first guess at the structure, which DFT may not use (62 atoms): 22 s on 4 vCPUs (AMD EPYC).", "r²SCAN+rVV10 single point, 2 runs (62 atoms, 12 k-points, spin-polarised): 9 to 38 s each on 16 vCPUs.", "r²SCAN+rVV10 relaxation, 4 runs (62 atoms): from 8 s (16 k-points, 2 steps) to 53 s (12 k-points, 14 steps) on 16 vCPUs, summing to 2.0 min.", "r²SCAN+rVV10 single point with band energies, 2 runs (62 atoms, 16 k-points): 23 s (bands at 40 k-points) and 37 s (bands at 53 k-points) on 16 vCPUs.", "Together these used 63 vCPU-minutes."]}}